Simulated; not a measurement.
{"formula": "Gd2Co2Hg", "space_group": "Cmmm", "property": "optical response and colour of a metal", "method": {"name": "r²SCAN", "program": "dft", "known_error": "In our tests on 21 metals, its reflectance near 633 nm missed the measured one by 4 percentage points in the median, but by 19 to 28 in copper, TiN and AuAl₂, and in an earlier test by 38 in VN."}, "notes": ["The spectrum is that of independent particles, without local fields or spin–orbit coupling. The free electrons' damping isn't calculated, but taken as 0.1 eV. The transitions between bands are smeared by 0.1 eV, and their lifetimes, which would smooth peaks and dips, are left out.", "A reflectance is a flat surface's at normal incidence, and the colour is that of its mirror reflection in daylight. They and ε are means over polarisations. The film is free-standing and has that mean ε, and the sunlight is AM1.5G. The sphere is far smaller than the wavelength, and a value for a range is a mean over photon energy.", "These are the figures of the magnetic order that is given, and can change much with that order. The plasma energy and colour can be far off if the moments are false. r²SCAN misplaces the f levels of Gd, so the transitions from or to them are unreliable.", "The lowest plasmon is taken as the first energy at which ε₁ rises through zero with an ε₂ under 2, or under 5 if that zero is sharp. The strongest peak of energy loss can lie far higher. Over 8 eV ε₁ often grazes zero, so the plasmon can be many eV wide, and another zero could have counted. Its energy hasn't been tested against measurement.", "The remaining notes are on the crystal's structure and ground state.", "r²SCAN puts the magnetic metals Cr, Fe and Co too low in energy beside many of their compounds, so one that has been made can seem unstable, most of all where that element is among its competing phases.", "r²SCAN can give a metal moments that are too large, or that the real one lacks, and can choose the wrong order."], "structure": {"cell": {"a": 3.836, "b": 13.793, "c": 3.963}, "sites": [["Gd", "4i", 0, 0.1346, 0], ["Co", "4j", 0, 0.2907, 0.5], ["Hg", "2c", 0.5, 0, 0.5]], "relaxed_in": "r²SCAN", "starting_structure": "a calculated one, made by putting other elements into a structure from the Materials Project or the Crystallography Open Database and relaxing it with the learned potential PET-OMat"}, "values": {"unscreened_plasma_energy_of_free_electrons_eV": 4.08, "least_unscreened_plasma_energy_over_polarisations_eV": 3.59, "polarisation_of_plasmon_and_onset": "along c", "lowest_plasmon_eV": 12.92, "interband_onset_eV": null, "reflectance_percent": {"450 nm": 48, "550 nm": 52, "633 nm": 51, "650 nm": 51}, "permittivity_at_633_nm": {"ε1": 0.59, "ε2": 18}, "interband_ε2": {"0.5 eV": 55, "0.75 eV": 42, "1 eV": 30, "1.25 eV": 22, "1.5 eV": 19, "2 eV": 18, "3 eV": 12, "5 eV": 6.2}, "colour_CIELAB": {"L*": 77, "a*": -1, "b*": 4, "C*": 4}, "sunlight_absorbed_by_an_opaque_piece_percent": 43, "daylight_through_a_10_nm_film_percent": 27, "width_of_hyperbolic_range_eV": 0.0, "absorption_of_a_small_sphere_in_water_um2_per_um3": {"400 to 700 nm": 18, "700 to 1350 nm": 6.6}, "mean_interband_ε2_from_800_to_2500_nm": 33}, "ground_state": {"method": "r²SCAN", "program": "dft", "energy_above_hull_meV_per_atom": 14, "magnetic_order": "ferrimagnetic"}, "notes_on_the_results": {"notes": ["The free electrons' plasma energy is 4.08 eV (4.0 along a, 3.6 along b and 4.6 along c). The plasmon is given for light polarised along c, where the crystal conducts best. That polarisation's ε₁ first rises through zero at 2.33 eV, but with an ε₂ of 10 that is too damped to count as a plasmon. The lowest zero that is sharp, or has little loss, is the plasmon at 12.92 eV.", "For light polarised along c, the ε₂ of the transitions between bands is already over 1 at 0.3 eV, the lowest energy that is looked at, so no onset is given. A clear window, in which it stays under 1 just above the plasmon, is looked for only where the plasmon lies under 5 eV.", "At 633 nm, by axis, ε is 2.3 + 23i along a, 1.0 + 16i along b and −1.6 + 14i along c. Depending on the polarisation, it reflects 54% along a, 49% along b and 50% along c, a contrast of 5 points.", "The absorption of a small sphere of it in water has no strong, clear peak between 0.5 and 5 eV, but rises to 84 μm² per μm³ by 5 eV. The sphere's plasmon needs ε₁ near −3.5 and a small ε₂.", "From 1.26 eV to 2.18 eV, ε₁ is negative for one polarisation and positive for another, and that is the widest of several such stretches. But to count as hyperbolic it has to be larger in size than ε₂ in both, and no such range is 0.05 eV wide. Within that stretch it comes nearest at 1.44 eV, where ε is 3.6 + 23i along a, −5.4 + 20i along b and −8.3 + 16i along c."]}, "run_times": {"this_property": ["r²SCAN single point with independent-particle optics (5 atoms, 972 k-points, 118 bands, k·p interpolation between the k-points, spin-polarised): 6.2 min on 4 vCPUs (Intel Xeon)."]}}